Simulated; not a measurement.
{"material": "amorphous Zn₄₆Ga₃₂Sn₂₂ oxide", "family": "amorphous oxide semiconductors", "design": {"base": "Zn", "second": "Sn", "second_percent": 22, "third": "Ga", "third_percent": 32, "fourth": null, "fourth_percent": 0}, "nominal_atomic_percent": {"Ga": 13.45, "O": 57.98, "Sn": 9.24, "Zn": 19.33}, "method": "One cell of this glass, which learned potentials quenched from the melt and DFT then relaxed. One cell's values scatter about the glass's. Springs kept the hot anions from pairing. So fast a quench leaves more disorder than a real glass has, and the composition may really crystallise or unmix. VASP then calculated the cells in r²SCAN+rVV10 at one k-point, without spin. A cell counts as relaxed if no force is over 0.15 eV/Å. A learned potential proposes how the ions follow a strain or a field, and directions in which it slides are pinned. That can leave one cell's modulus a fifth too high. The moduli are Voigt's averages, an upper bound. Neighbours are counted within 1.32 times the cation's usual distance to its three nearest anions, and their means are over the cations. The mean bond length averages each kind of bond's median. The formation energy is from the elements' crystals and molecules, whose runs had their own cutoff and k-meshes, with no correction. The electrons' responses are plain r²SCAN's. ε∞ is from our DFT code, by perturbation theory on a 3×3×3 mesh, with the cells as VASP had relaxed them. The ions' part of κ is VASP's, with Born charges from a finite field at one k-point. The spectrum is VASP's, of independent electrons on a 3×3×3 mesh, with the empty bands raised by HSE06's shift. Tauc's line is fitted where α is 30,000 to 200,000 per cm, and no gap is given where it ends well below the cells' lowest transitions. The index is at 633 nm, from our DFT code's ε∞, with that spectrum's dispersion.", "check_against_measurements": {"summary": "Against measurements on dense films and bulk glasses of oxides and oxynitrides, this method's mean error, and its root-mean-square error in a change, were: density 1% low and 5% (45 cases); Young's modulus 18% low and 21% (29 cases); index 1% high and 3% (34 cases); dielectric constant κ 3% low and 37% (76 cases); Tauc gap 13% low and 23% (31 cases, and 1 with no value). Over amorphous materials of all sorts, they were 1% high and 2% for 50 bond lengths, and 1% high and 13% for 53 coordination numbers. No formation energy or thermal conductivity was compared. Those cases had ε∞ from VASP's finite field at one k-point, so the index and κ with our DFT code's ε∞ haven't been compared with measurements.", "properties": {"density": {"bar": "met", "least_change_taken_as_resolved": "12%"}, "Young's modulus": {"bar": "missed, with an error in a change of 21% (23% among films), against a bar of 11% and 64% for predicting no change", "least_change_taken_as_resolved": "26%"}, "refractive index": {"bar": "missed, with an error in a change of 4.1% among films, against a bar of 3.5% and 19% for predicting no change", "least_change_taken_as_resolved": "7%"}, "dielectric constant κ": {"bar": "missed, with an error in a change of 37% (45% among films), against a bar of 15% and 90% for predicting no change", "least_change_taken_as_resolved": "57%"}, "mean bond length": {"bar": "missed, with an error in a change of 2.7% among films, against a bar of 2% and 22% for predicting no change", "least_change_taken_as_resolved": "4%"}, "mean coordination number": {"bar": "missed, with an error in a change of 13% (15% among films), against a bar of 10% and 69% for predicting no change", "least_change_taken_as_resolved": "17%"}}}, "atoms_in_the_cell": {"Ga": 14, "O": 58, "Sn": 9, "Zn": 19}, "density_g_per_cm3": 5.763, "youngs_modulus_gpa": 115.096, "mean_coordination": 4.833, "mean_bond_length_angstrom": 1.988, "formation_energy_ev_per_atom": -1.769, "static_dielectric_constant": 12.304, "refractive_index": 2.049, "bulk_modulus_gpa": 115.575, "shear_modulus_gpa": 43.139, "electronic_dielectric_constant": 4.009, "hse06_gap_between_levels_at_gamma_ev": 2.418, "failures": [], "structure_from_the_learned_potential": {"cubic_cell_side_angstrom": 10.696, "positions_angstrom": {"Ga": [[1.256, 7.296, 1.963], [5.947, 2.123, 5.024], [4.518, 0.869, 2.799], [3.82, 7.251, 10.157], [0.54, 4.631, 0.194], [6.86, 10.51, 7.601], [0.729, 3.433, 3.37], [2.503, 9.944, 8.119], [3.349, 4.365, 9.366], [5.431, 8.22, 2.235], [8.183, 0.086, 10.581], [2.495, 2.42, 0.969], [1.271, 10.507, 3.068], [6.06, 5.525, 4.557]], "O": [[4.289, 4.92, 4.223], [1.003, 10.568, 9.096], [2.013, 6.278, 3.346], [9.924, 7.494, 2.547], [1.796, 3.127, 4.89], [4.199, 1.735, 0.789], [4.456, 4.498, 0.444], [4.896, 10.112, 1.719], [4.352, 2.84, 5.821], [0.45, 6.421, 0.493], [0.168, 1.592, 3.496], [2.716, 6.072, 9.173], [2.554, 0.626, 6.71], [7.0, 8.725, 3.206], [3.45, 6.419, 6.225], [2.286, 3.764, 2.253], [1.928, 3.526, 10.275], [6.481, 0.979, 10.469], [7.376, 3.657, 9.282], [3.09, 6.913, 1.141], [2.657, 3.538, 7.689], [7.334, 3.383, 1.227], [9.568, 1.414, 10.245], [8.418, 10.626, 8.593], [1.86, 9.117, 4.573], [8.119, 7.042, 8.314], [6.058, 9.493, 8.934], [5.527, 6.263, 2.453], [9.717, 7.406, 5.583], [6.099, 1.434, 7.103], [4.852, 3.252, 8.876], [10.474, 2.443, 7.261], [5.339, 0.294, 4.577], [1.108, 5.346, 6.534], [3.79, 0.539, 8.938], [7.878, 1.881, 4.496], [1.478, 8.58, 7.283], [6.305, 7.024, 5.678], [8.296, 8.905, 0.133], [10.175, 9.873, 3.914], [5.407, 8.167, 0.372], [10.093, 4.451, 9.404], [5.269, 6.795, 8.935], [10.145, 4.426, 4.207], [1.426, 0.948, 1.189], [4.423, 8.383, 3.792], [8.554, 0.431, 1.778], [4.536, 9.183, 6.486], [6.739, 3.971, 5.736], [7.794, 6.211, 0.186], [1.279, 9.133, 1.763], [3.167, 9.037, 9.811], [2.86, 0.646, 3.547], [10.393, 0.086, 6.365], [5.603, 2.347, 3.119], [7.691, 5.352, 3.663], [7.486, 9.506, 6.183], [10.358, 3.534, 1.419]], "Sn": [[3.666, 5.339, 2.291], [10.159, 0.832, 8.337], [5.771, 2.951, 10.695], [6.905, 7.768, 9.75], [4.856, 10.325, 10.421], [2.907, 4.478, 5.785], [5.957, 9.057, 4.943], [3.986, 1.912, 7.521], [0.219, 8.954, 5.668]], "Zn": [[3.403, 10.316, 5.187], [0.457, 4.131, 7.781], [8.446, 3.757, 4.642], [8.064, 7.574, 6.502], [7.137, 5.321, 1.796], [1.893, 6.741, 7.551], [9.618, 6.239, 3.958], [9.368, 7.225, 0.72], [1.568, 9.974, 0.121], [8.4, 5.352, 9.116], [4.877, 7.365, 7.158], [10.26, 1.511, 1.516], [1.07, 1.721, 5.914], [8.797, 9.198, 2.69], [7.385, 1.802, 2.519], [9.398, 0.784, 4.665], [6.656, 3.407, 7.562], [8.873, 3.213, 10.6], [2.961, 7.437, 4.598]]}}, "structure_relaxed_by_dft": {"cubic_cell_side_angstrom": 10.669, "positions_angstrom": {"Ga": [[1.245, 7.27, 1.98], [5.933, 2.131, 5.016], [4.5, 0.886, 2.788], [3.817, 7.228, 10.144], [0.558, 4.618, 0.191], [6.825, 10.479, 7.575], [0.713, 3.428, 3.344], [2.503, 9.914, 8.094], [3.343, 4.356, 9.338], [5.396, 8.196, 2.235], [8.162, 0.092, 10.546], [2.487, 2.397, 0.962], [1.256, 10.484, 3.06], [6.046, 5.528, 4.527]], "O": [[4.276, 4.895, 4.212], [0.994, 10.546, 9.064], [1.998, 6.234, 3.36], [9.904, 7.465, 2.525], [1.796, 3.116, 4.856], [4.2, 1.728, 0.786], [4.453, 4.492, 0.443], [4.864, 10.08, 1.719], [4.339, 2.851, 5.809], [0.474, 6.414, 0.472], [0.155, 1.576, 3.51], [2.696, 6.06, 9.163], [2.543, 0.624, 6.685], [6.974, 8.706, 3.191], [3.459, 6.391, 6.232], [2.289, 3.754, 2.234], [1.924, 3.493, 10.231], [6.463, 0.981, 10.441], [7.358, 3.646, 9.259], [3.094, 6.899, 1.168], [2.633, 3.524, 7.665], [7.336, 3.372, 1.227], [9.557, 1.421, 10.217], [8.392, 10.605, 8.563], [1.857, 9.089, 4.563], [8.11, 7.037, 8.292], [6.045, 9.464, 8.929], [5.526, 6.237, 2.471], [9.701, 7.367, 5.573], [6.071, 1.435, 7.079], [4.843, 3.247, 8.846], [10.409, 2.446, 7.217], [5.328, 0.299, 4.555], [1.098, 5.341, 6.498], [3.779, 0.55, 8.923], [7.85, 1.881, 4.492], [1.471, 8.554, 7.259], [6.289, 7.024, 5.661], [8.287, 8.878, 0.131], [10.135, 9.829, 3.904], [5.395, 8.131, 0.376], [10.073, 4.439, 9.381], [5.267, 6.748, 8.919], [10.125, 4.422, 4.217], [1.408, 0.934, 1.191], [4.399, 8.363, 3.804], [8.526, 0.424, 1.775], [4.546, 9.182, 6.501], [6.725, 3.983, 5.73], [7.788, 6.191, 0.18], [1.285, 9.103, 1.76], [3.158, 9.009, 9.782], [2.843, 0.662, 3.542], [10.365, 0.078, 6.352], [5.583, 2.374, 3.105], [7.692, 5.346, 3.655], [7.486, 9.497, 6.149], [10.352, 3.53, 1.443]], "Sn": [[3.666, 5.312, 2.29], [10.128, 0.841, 8.307], [5.772, 2.953, 10.665], [6.89, 7.738, 9.732], [4.838, 10.309, 10.4], [2.889, 4.465, 5.761], [5.946, 9.041, 4.93], [3.965, 1.908, 7.496], [0.214, 8.924, 5.652]], "Zn": [[3.394, 10.288, 5.162], [0.46, 4.114, 7.751], [8.437, 3.755, 4.668], [8.046, 7.554, 6.477], [7.151, 5.312, 1.794], [1.875, 6.723, 7.54], [9.582, 6.224, 3.943], [9.377, 7.221, 0.675], [1.546, 9.937, 0.11], [8.386, 5.338, 9.073], [4.875, 7.343, 7.152], [10.217, 1.501, 1.523], [1.051, 1.711, 5.868], [8.769, 9.16, 2.656], [7.368, 1.803, 2.519], [9.341, 0.753, 4.663], [6.612, 3.417, 7.546], [8.861, 3.216, 10.571], [2.941, 7.406, 4.613]]}}, "run_times": ["r²SCAN response to a field in our DFT code, 4 runs (98 to 102 atoms): 26 to 32 s each on one H100."]}